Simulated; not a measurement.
{"formula": "AgCuIn10S16", "space_group": "P-4m2", "property": "elastic stiffness", "method": {"name": "r²SCAN, from the stresses under strains of about 1% with the atoms relaxed, at 0 K", "program": "dft", "known_error": "In our tests of r²SCAN on semiconductors and insulators without moments, the bulk modulus was typically 6% from the measured one (167 crystals), and the shear modulus 4%, mostly too high (57). The strained cells have tetrahedra with Blöchl's correction."}, "notes": ["The constants are the independent ones, in Voigt's notation, with x along a and y in the plane of a and b.", "The first three moduli are a polycrystal's, as Hill's means of Reuss's and Voigt's bounds, and they give the sound speeds and the Debye temperature. The hydrostatic bulk modulus is a single crystal's, in the limit of zero pressure. The minimum conductivity is Cahill's estimate of what vibrations alone would carry in the same solid fully disordered, at high temperature, and isn't the crystal's.", "An elastically stable crystal can still have unstable vibrations.", "The remaining notes are on the crystal's structure and ground state.", "r²SCAN puts Cu's and Ag's filled d levels too high, so such a compound's gap is typically 0.6 to 1.1 eV too narrow, and can close."], "structure": {"cell": {"a": 7.633, "c": 10.828}, "sites": [["Ag", "1a", 0, 0, 0], ["Cu", "1c", 0.5, 0.5, 0.5], ["In", "2g", 0, 0.5, 0.2504], ["In", "4j", 0.2663, 0, 0.3746], ["In", "4k", 0.2423, 0.5, 0.863], ["S", "4j", 0.2311, 0, 0.6173], ["S", "4j", 0.2658, 0, 0.1373], ["S", "4k", 0.2483, 0.5, 0.623], ["S", "4k", 0.2661, 0.5, 0.1144]], "relaxed_in": "r²SCAN", "starting_structure": "a calculated one from the Materials Project"}, "values": {"bulk_modulus_GPa": 74.3, "shear_modulus_GPa": 25.5, "young_modulus_GPa": 68.5, "poisson_ratio": 0.35, "elastically_stable": true, "elastic_constants_GPa": {"C11": 118, "C12": 39.5, "C13": 65.3, "C33": 92.1, "C44": 38.6, "C66": 13.6}, "density_g_per_cm3": 4.82, "hydrostatic_bulk_modulus_GPa": 74.3, "bulk_modulus_bounds_GPa": [74.3, 74.3], "shear_modulus_bounds_GPa": [22.2, 28.7], "universal_anisotropy_index": 1.5, "bulk_over_shear_modulus": 2.92, "young_moduli_along_x_y_z_GPa": [71.2, 71.2, 38.0], "linear_compressibilities_along_x_y_z_per_TPa": [4.48, 4.48, 4.51], "longitudinal_sound_speed_km_per_s": 4.74, "transverse_sound_speed_km_per_s": 2.3, "mean_sound_speed_km_per_s": 2.58, "debye_temperature_K": 272, "minimum_lattice_thermal_conductivity_W_per_m_K": 0.65}, "ground_state": {"method": "r²SCAN", "program": "dft", "energy_above_hull_meV_per_atom": 0, "magnetic_order": "none"}, "run_times": {"this_property": ["r²SCAN relaxation in a fixed cell for the elastic constants, 5 runs (28 atoms, 567 k-points): from 51 s (3 steps) to 3.9 min (5 steps) on 16 vCPUs (AMD EPYC), summing to 14 min.", "r²SCAN single point for the elastic constants (28 atoms, 567 k-points): 49 s on 16 vCPUs (AMD EPYC).", "Together these used 4.0 vCPU-hours."]}}